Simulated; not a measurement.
{"material": "amorphous SiO₂/largely crystalline HfO₂ with an oxide layer of 75% Sn and 25% Tm", "family": "dipole layers between amorphous silica and largely crystalline hafnia", "design": {"dopant": "Sn", "codopant": "Tm", "share": 25}, "added_cations_1e14_per_cm2": {"Sn": 5.44, "Tm": 1.81}, "method": "Learned potentials made this structure. NEP89 quenched the two films, and PET-MAD relaxed them, and then, with every mass set to 25 u, melted the middle of the stack at 5000 K, held it at 3200 K for 4.5 ps, cooled it to 1400 K in 9 ps and then to 100 K, and relaxed it. r²SCAN in our DFT code at 500 eV (PAW, Γ point, dipole correction) then relaxed it for up to 12 steps, towards 0.12 eV/Å. Atoms tagged 0 stayed where the potentials put them, and those tagged 2 moved as one body. The undoped stacks' and crystalline oxides' values were calculated beforehand in our DFT code, with the same PAW files. A threshold shift is the vacuum step of a blank, which is the same stack with a layer of HfO₂, less this stack's. The learned potential is poor for open 4f shells, so it melted Lu in place of Tm, and only the DFT relaxation tells the two apart. There Tm is trivalent, with its 4f electrons held in the core, so their levels are left out of the gap.", "check_against_measurements": "This method missed its check: for six elements, differences between mean shifts were 0.32 V off, where 0.25 was allowed and predicting no change gives 0.44. That supports a large change's direction, and not its size. The other quantities are unchecked. No measured shift was compared for Sn. No measured shift was compared for Tm.", "limits": "There is no silicon channel, gate metal or fixed charge, and the layer was put at the interface by hand. The potentials have no explicit long-range electrostatics. PET-MAD's energies favour large dipoles more than r²SCAN's do, so it probably exaggerates differences between layers. The slab's free faces can set its gap. The melt's height is fixed by an assumed volume for each oxide, which the added thickness mostly repeats.", "note": "This is one small glass. Its step scatters from glass to glass by 0.6 to 1.2 V, depending on the layer, so only the mean of many is a prediction. A state's shares are as our DFT code divides it among the atoms, and another division would give other shares.", "caution": "Some of these results are doubtful; see the notes after them.", "zero_of_the_shifts": "The blank only adds HfO₂ to HfO₂, which should shift nothing, yet its vacuum step lies 0.26 ± 0.05 V from that of the stack with no layer, for an unknown cause. So the zero of these shifts is unsure by about that much, and those from the blank were mostly more negative than the measured ones. This layer's mean shift is negative from the blank and positive from the stack with no layer, so the calculation doesn't show which way it moves a threshold.", "threshold_shift_of_all_cells_V": {"mean": -0.07, "standard_error": 0.075, "cells": 117, "mean_from_the_stack_with_no_layer": 0.19}, "r2SCAN": {"vacuum_step_hafnia_less_silica_eV": -2.559, "slab_gap_eV": 1.275, "highest_filled_state_shares": {"O": 0.95, "Si": 0.04, "Hf": 0.0, "Sn": 0.0, "Tm": 0.01}, "lowest_empty_state_shares": {"O": 0.56, "Si": 0.01, "Hf": 0.03, "Sn": 0.4, "Tm": 0.0}, "threshold_shift_V": 0.869, "largest_force_left_eV_per_angstrom": 0.085, "dopants": {"Sn": {"effective_coordination_number": 4.58, "oxygen_bond_angstrom": 2.003, "share_of_its_oxygens_on_Si": 0.29, "share_of_its_oxygens_on_Hf": 0.57}, "Tm": {"effective_coordination_number": 5.16, "oxygen_bond_angstrom": 2.197, "share_of_its_oxygens_on_Si": 0.89, "share_of_its_oxygens_on_Hf": 0.22}}, "Si_O_Si_bridges": 40, "oxygens_on_one_Si": 16, "O_O_bonds": 0}, "structure_from_the_learned_potentials": {"cell_angstrom": [10.5, 10.5, 29.0], "elements": "O O O O O O O O O Si O O Si Si O Si Si Si O O O O O O O Si O O O O O Si O O O O O O O O O O Si Si Si O Si O O O Si O O O Si Si O O Si Si Si O Si O Si Si O O Si O Si Si O Hf O O O O O O O Hf Hf O O O Hf Hf O Hf O O O Hf Hf O Hf O O O Hf O O O O O O Hf O O O O Hf O O Hf O Hf Hf O O O O Hf O Hf O O O O O Hf O Hf Hf O Hf Hf O Hf O Hf O O Sn O O O O O O O O Tm O O O O Tm O Sn Sn Sn Sn O O Sn", "tags": "10010001001010111010110111011000110111100011001000000010111011111011000022212112122111212112221111111212121121222111112212211211122222122122212211111111111111111111111", "positions_angstrom": [[2.485, 0.22, 10.039], [7.977, 2.748, 6.756], [0.426, 9.484, 7.338], [1.08, 8.319, 11.478], [2.584, 2.646, 5.629], [4.185, 0.449, 6.09], [9.515, 9.741, 5.152], [1.794, 5.578, 9.842], [2.039, 4.202, 7.655], [7.746, 1.691, 7.952], [0.498, 0.496, 11.718], [6.371, 1.012, 7.495], [2.128, 1.662, 9.316], [0.568, 9.525, 5.712], [5.5, 5.543, 13.474], [5.425, 5.542, 9.415], [0.849, 7.097, 12.586], [9.56, 9.828, 8.126], [6.86, 9.589, 9.883], [1.297, 8.131, 5.215], [8.579, 6.218, 9.978], [0.511, 1.985, 9.632], [8.597, 4.931, 5.515], [9.468, 9.233, 12.415], [7.378, 1.766, 9.584], [3.668, 2.896, 14.896], [0.085, 3.268, 6.127], [7.348, 7.595, 11.986], [5.97, 7.079, 9.421], [8.351, 9.051, 7.371], [9.152, 0.88, 7.956], [5.559, 10.349, 6.748], [4.857, 3.876, 15.385], [1.066, 2.905, 12.067], [2.138, 6.81, 7.39], [2.994, 2.813, 9.969], [9.856, 9.523, 9.718], [5.129, 4.977, 10.955], [1.15, 0.599, 14.865], [9.245, 4.48, 8.099], [2.243, 1.184, 7.781], [7.773, 6.522, 7.466], [8.4, 6.41, 11.585], [3.794, 10.279, 10.875], [9.147, 3.828, 6.59], [1.614, 5.299, 5.332], [6.092, 4.644, 12.263], [8.038, 7.598, 5.129], [1.598, 0.23, 5.379], [6.657, 4.666, 8.726], [1.607, 3.85, 6.137], [4.051, 5.562, 8.648], [10.165, 6.702, 6.495], [6.602, 9.758, 5.608], [6.571, 0.612, 10.411], [1.216, 6.734, 6.055], [9.828, 6.495, 12.32], [7.169, 8.47, 14.79], [5.602, 8.646, 9.388], [2.69, 1.112, 6.212], [5.022, 5.453, 15.007], [4.36, 8.823, 10.408], [0.002, 9.494, 11.22], [1.609, 0.657, 18.032], [0.059, 2.03, 11.184], [8.066, 5.465, 8.646], [0.91, 7.726, 14.129], [7.048, 0.446, 12.026], [8.619, 6.443, 6.093], [5.19, 9.317, 7.98], [2.451, 5.576, 8.403], [8.099, 9.102, 5.759], [5.542, 3.964, 22.054], [4.072, 7.465, 23.441], [2.776, 2.218, 23.816], [1.217, 6.926, 17.281], [5.219, 9.214, 23.866], [6.863, 5.697, 20.07], [9.397, 5.613, 20.066], [8.071, 3.966, 21.864], [3.48, 10.325, 12.428], [6.658, 5.714, 22.344], [1.408, 2.217, 22.341], [1.713, 5.901, 20.148], [9.936, 7.705, 18.872], [8.105, 3.375, 14.596], [1.409, 9.216, 22.339], [0.401, 5.69, 18.663], [10.47, 2.214, 23.868], [3.116, 0.438, 19.685], [7.23, 7.212, 17.998], [2.777, 9.219, 23.814], [2.775, 5.72, 23.815], [4.072, 0.464, 23.444], [8.244, 3.964, 19.753], [3.691, 6.328, 15.228], [5.557, 5.795, 18.347], [9.111, 5.727, 16.195], [1.646, 2.081, 20.224], [7.139, 3.838, 17.91], [2.128, 7.44, 15.608], [2.822, 7.466, 21.856], [1.749, 9.058, 19.795], [5.217, 5.714, 23.866], [4.18, 0.843, 17.835], [8.026, 5.717, 23.82], [6.86, 2.345, 20.213], [2.836, 0.708, 16.316], [0.292, 3.967, 22.054], [7.374, 9.194, 20.18], [0.293, 7.467, 22.053], [10.47, 9.216, 23.866], [9.323, 7.466, 23.446], [9.378, 2.284, 19.958], [9.836, 0.047, 18.841], [3.152, 3.992, 19.776], [1.604, 3.953, 18.477], [0.574, 9.145, 18.041], [4.071, 3.964, 23.444], [8.072, 0.466, 21.862], [9.719, 9.146, 16.415], [8.028, 2.218, 23.821], [8.073, 7.465, 21.862], [0.36, 2.223, 18.613], [4.265, 5.711, 20.041], [6.659, 2.216, 22.346], [4.599, 3.965, 18.225], [9.704, 1.997, 16.68], [1.96, 5.985, 12.596], [2.822, 0.466, 21.858], [5.544, 0.466, 22.054], [9.324, 0.465, 23.445], [0.293, 0.466, 22.05], [1.407, 5.718, 22.34], [3.36, 7.614, 19.791], [5.218, 2.215, 23.871], [6.66, 9.216, 22.344], [8.107, 0.542, 19.68], [5.546, 7.465, 22.053], [9.322, 3.965, 23.448], [8.028, 9.218, 23.819], [8.204, 7.376, 19.772], [2.819, 3.966, 21.86], [10.469, 5.716, 23.869], [7.776, 2.165, 13.071], [4.992, 0.849, 10.454], [4.186, 2.178, 20.004], [2.267, 9.196, 16.525], [4.269, 9.343, 20.027], [8.293, 0.506, 14.205], [7.636, 5.037, 12.028], [6.1, 3.05, 12.541], [6.145, 5.939, 16.101], [2.566, 4.372, 11.406], [4.039, 1.264, 14.795], [7.05, 0.928, 18.058], [4.222, 7.191, 18.033], [3.187, 3.234, 13.407], [2.203, 1.28, 13.088], [2.54, 2.721, 16.072], [8.568, 3.768, 16.424], [7.815, 7.195, 16.089], [9.795, 0.382, 15.491], [5.611, 2.214, 18.482], [9.696, 4.028, 18.139], [9.051, 2.349, 11.604], [7.674, 9.238, 13.037]]}, "structure_after_r2SCAN": {"cell_angstrom": [10.5, 10.5, 29.0], "elements": "O O O O O O O O O Si O O Si Si O Si Si Si O O O O O O O Si O O O O O Si O O O O O O O O O O Si Si Si O Si O O O Si O O O Si Si O O Si Si Si O Si O Si Si O O Si O Si Si O Hf O O O O O O O Hf Hf O O O Hf Hf O Hf O O O Hf Hf O Hf O O O Hf O O O O O O Hf O O O O Hf O O Hf O Hf Hf O O O O Hf O Hf O O O O O Hf O Hf Hf O Hf Hf O Hf O Hf O O Sn O O O O O O O O Tm O O O O Tm O Sn Sn Sn Sn O O Sn", "tags": "10010001001010111010110111011000110111100011001000000010111011111011000022212112122111212112221111111212121121222111112212211211122222122122212211111111111111111111111", "positions_angstrom": [[2.459, 0.258, 10.074], [7.977, 2.748, 6.756], [0.426, 9.484, 7.338], [1.126, 8.446, 11.474], [2.584, 2.646, 5.629], [4.185, 0.449, 6.09], [9.515, 9.741, 5.152], [1.76, 5.632, 9.82], [2.039, 4.202, 7.655], [7.746, 1.691, 7.952], [0.478, 0.627, 11.705], [6.371, 1.012, 7.495], [2.141, 1.699, 9.307], [0.568, 9.525, 5.712], [5.52, 5.708, 13.419], [5.436, 5.569, 9.386], [0.873, 7.216, 12.56], [9.56, 9.828, 8.126], [6.856, 9.609, 9.902], [1.297, 8.131, 5.215], [8.586, 6.24, 9.963], [0.532, 2.058, 9.591], [8.597, 4.931, 5.515], [9.512, 9.325, 12.423], [7.369, 1.801, 9.571], [3.726, 3.067, 14.812], [0.085, 3.268, 6.127], [7.394, 7.674, 11.969], [5.986, 7.097, 9.4], [8.351, 9.051, 7.371], [9.152, 0.88, 7.956], [5.559, 10.349, 6.748], [4.917, 4.031, 15.325], [1.067, 3.042, 12.015], [2.138, 6.81, 7.39], [3.013, 2.826, 10.006], [9.852, 9.567, 9.727], [5.146, 5.06, 10.941], [1.257, 0.814, 14.734], [9.245, 4.48, 8.099], [2.243, 1.184, 7.781], [7.773, 6.522, 7.466], [8.435, 6.483, 11.559], [3.794, 10.273, 10.848], [9.147, 3.828, 6.59], [1.614, 5.299, 5.332], [6.107, 4.76, 12.244], [8.038, 7.598, 5.129], [1.598, 0.23, 5.379], [6.657, 4.666, 8.726], [1.607, 3.85, 6.137], [4.051, 5.562, 8.648], [10.165, 6.702, 6.495], [6.602, 9.758, 5.608], [6.55, 0.647, 10.368], [1.216, 6.734, 6.055], [9.87, 6.588, 12.275], [7.182, 8.74, 14.73], [5.608, 8.657, 9.384], [2.69, 1.112, 6.212], [5.019, 5.605, 14.938], [4.348, 8.816, 10.387], [0.03, 9.602, 11.208], [1.685, 0.91, 17.904], [0.07, 2.156, 11.133], [8.066, 5.465, 8.646], [0.888, 7.867, 14.097], [7.028, 0.568, 11.983], [8.619, 6.443, 6.093], [5.19, 9.317, 7.98], [2.451, 5.576, 8.403], [8.099, 9.102, 5.759], [5.581, 4.247, 21.917], [4.111, 7.748, 23.305], [2.815, 2.501, 23.68], [1.26, 7.19, 17.199], [5.258, 9.497, 23.73], [6.898, 5.978, 19.952], [9.429, 5.884, 19.944], [8.11, 4.249, 21.727], [3.544, 10.348, 12.412], [6.697, 5.997, 22.208], [1.447, 2.5, 22.205], [1.75, 6.165, 20.026], [9.982, 7.99, 18.775], [8.067, 3.524, 14.535], [1.448, 9.499, 22.202], [0.428, 5.96, 18.554], [10.509, 2.497, 23.731], [3.163, 0.711, 19.562], [7.283, 7.448, 17.861], [2.816, 9.502, 23.677], [2.814, 6.003, 23.679], [4.111, 0.747, 23.307], [8.282, 4.236, 19.621], [3.674, 6.436, 15.18], [5.585, 6.061, 18.248], [9.101, 5.949, 16.016], [1.694, 2.365, 20.087], [7.176, 4.104, 17.79], [2.171, 7.637, 15.516], [2.861, 7.749, 21.72], [1.793, 9.349, 19.691], [5.256, 5.997, 23.73], [4.268, 1.078, 17.739], [8.065, 6.0, 23.684], [6.897, 2.619, 20.082], [2.933, 0.884, 16.2], [0.331, 4.25, 21.918], [7.426, 9.478, 20.032], [0.332, 7.75, 21.917], [10.509, 9.499, 23.73], [9.362, 7.749, 23.31], [9.425, 2.57, 19.812], [9.902, 0.344, 18.716], [3.18, 4.264, 19.642], [1.641, 4.229, 18.344], [0.626, 9.416, 17.906], [4.11, 4.246, 23.308], [8.111, 0.749, 21.726], [9.832, 9.455, 16.303], [8.067, 2.501, 23.685], [8.112, 7.748, 21.726], [0.415, 2.485, 18.467], [4.295, 5.989, 19.923], [6.698, 2.499, 22.21], [4.628, 4.239, 18.112], [9.815, 2.267, 16.528], [2.004, 6.123, 12.599], [2.861, 0.749, 21.721], [5.583, 0.749, 21.918], [9.364, 0.748, 23.309], [0.332, 0.749, 21.914], [1.446, 6.0, 22.204], [3.391, 7.896, 19.66], [5.258, 2.498, 23.735], [6.699, 9.498, 22.207], [8.169, 0.82, 19.537], [5.585, 7.748, 21.917], [9.361, 4.248, 23.312], [8.066, 9.501, 23.683], [8.244, 7.656, 19.635], [2.858, 4.249, 21.724], [10.508, 5.999, 23.732], [7.796, 2.326, 12.984], [4.969, 0.844, 10.378], [4.232, 2.458, 19.88], [2.342, 9.406, 16.418], [4.31, 9.613, 19.917], [8.383, 0.704, 14.088], [7.664, 5.123, 12.041], [6.089, 3.169, 12.532], [6.128, 6.151, 16.015], [2.6, 4.499, 11.372], [4.13, 1.452, 14.693], [7.13, 1.238, 17.916], [4.289, 7.49, 17.921], [3.239, 3.418, 13.333], [2.308, 1.43, 12.925], [2.606, 2.893, 15.987], [8.618, 3.994, 16.305], [7.775, 7.371, 15.934], [9.898, 0.648, 15.333], [5.655, 2.487, 18.351], [9.732, 4.301, 18.001], [9.058, 2.507, 11.518], [7.689, 9.376, 12.926]]}, "notes_on_the_results": {"known_limit": "Where our DFT code holds a lanthanide's 4f shell in the core, it uses pslibrary's PAW files with an added f projector. That projector was set by agreement with VASP, so a repeat in VASP isn't wholly independent. "}, "run_times": ["melt and quench of 2 cells with the learned potential PET-MAD, 64 runs (167 atoms): 2,134 to 5,450 s each on 4 vCPUs (AMD EPYC, Intel Xeon).", "r²SCAN relaxation in our DFT code, 127 runs (167 atoms): 148 to 1,973 s each on 16 vCPUs (AMD EPYC, Intel Xeon).", "HSE06 single point in our DFT code, 4 runs (167 atoms): 492 to 807 s each on 16 vCPUs (AMD EPYC)."]}